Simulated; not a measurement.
{"formula": "CsRbMgSn", "space_group": "Amm2", "property": "electric field gradients and quadrupole couplings", "method": {"name": "r²SCAN", "program": "dft", "known_error": "In our tests on 74 crystals, 83 quadrupole couplings of various elements lay typically 10% from the measured ones, and within 25% four times in five, though small ones can be far off."}, "notes": ["The gradients are for atoms at rest. Vzz is the tensor's principal value of largest size. A coupling is the size of eQVzz/h, for the isotope's tabulated quadrupole moment Q (Stone, IAEA, INDC(NDS)-0833, 2021). A site's number counts its element's sites in the structure's order.", "Spin–orbit coupling is left out, which can move the gradients at and beside Sn. In our tests it moved some heavy elements' by next to nothing, and Bi's in Bi₂Se₃ by over half."], "caution": "Some of these results are doubtful; see the notes after them.", "values": {"sites": {"Cs": {"Vzz_1e21_V_per_m2": -4.7, "asymmetry": 0.25, "isotope": "133Cs", "quadrupole_coupling_size_MHz": 0.39, "highest_NQR_line_MHz": 0.083}, "Rb": {"Vzz_1e21_V_per_m2": -2.48, "asymmetry": 0.29, "isotope": "87Rb", "quadrupole_coupling_size_MHz": 8.01, "highest_NQR_line_MHz": 4.06}, "Mg": {"Vzz_1e21_V_per_m2": -4.03, "asymmetry": 0.12, "Vzz_axis": "towards a neighbouring Sn", "isotope": "25Mg", "quadrupole_coupling_size_MHz": 19.4, "highest_NQR_line_MHz": 5.8}, "Sn1": {"Vzz_1e21_V_per_m2": -3.1, "asymmetry": 0.85}, "Sn2": {"Vzz_1e21_V_per_m2": -5.45, "asymmetry": 0.25}}}, "structure": {"cell": {"a": 6.806, "b": 11.872, "c": 9.083}, "sites": [["Cs", "4d", 0, 0.168, 0], ["Rb", "4e", 0.5, 0.1688, 0.2728], ["Mg", "4c", 0.2495, 0, 0.631], ["Sn", "2a", 0, 0, 0.3883], ["Sn", "2b", 0.5, 0, 0.8739]], "relaxed_in": "r²SCAN", "starting_structure": "a calculated one from the Open Quantum Materials Database"}, "ground_state": {"method": "r²SCAN", "program": "dft", "energy_above_hull_meV_per_atom": 6, "magnetic_order": "none"}, "notes_on_the_results": {"notes": ["Among the atoms of Mg, Vzz lies along 2 different directions.", "Where the asymmetry is near 1, Vzz's sign and axis say little.", "The remaining notes are on the crystal's structure and ground state.", "In r²SCAN, a gap as narrow as this crystal's is often half the real one, or less."]}, "run_times": {"this_property": ["r²SCAN single point with electric field gradients (8 atoms, 96 k-points): 22 s on 4 vCPUs (Intel Xeon)."]}}